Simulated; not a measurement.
{"formula": "Mg3CoPd2In3", "space_group": "P-62m", "property": "relaxed structure and formation energy", "method": {"name": "r²SCAN", "program": "dft", "known_error": "On magnetic metals in our tests, it missed measured formation enthalpies by 0.08 eV per atom and volumes by 2% on average. Its competing phases and elements may have used any of our builds. Put on one zero, their energies agreed within 0.13 meV per atom in nine of ten, but about one magnetic run in fifty ended in another state."}, "notes": ["A learned potential took the relaxation's first steps, and DFT finished it. No distortion of lower symmetry was looked for, except any that an order of spins or orbitals brings, so the crystal may be unstable against one.", "The hull is built from a list of measured and predicted phases of these elements, in the same method. Most of those were relaxed by a learned potential and then loosely by DFT, which in a few left the potential's cell as it was.", "In our tests the cohesive energies of 22 transition metals missed by 0.4 eV per atom on average, and a compound carries its elements' errors in proportion.", "The states at the Fermi level are averaged over about 0.1 eV.", "Our list of phases has no other structure of this formula, so none was compared.", "r²SCAN puts the magnetic metals Cr, Fe and Co too low in energy beside many of their compounds, so one that has been made can seem unstable, most of all where that element is among its competing phases. In our tests, the formation energies of CoSb, Co₂P, Zr₂Co, HfCo₂, FeGe, FeSi and Cr₃Si lay about 0.1 to 0.2 eV per atom above measured ones, but those of Pt's alloys with Cr or Fe (CrPt₃, FePt, FePt₃ and Fe₃Pt) lay about as far below.", "r²SCAN can give a metal moments that are too large, or that the real one lacks, and can choose the wrong order."], "caution": "Some of these results are doubtful; see the notes after them.", "values": {"formation_energy_eV_per_atom": -0.337, "energy_above_hull_meV_per_atom": 66, "cohesive_energy_eV_per_atom": 3.14, "band_gap_eV": 0.0, "states_at_fermi_level_per_eV_per_atom": 0.33, "unenhanced_sommerfeld_coefficient_mJ_per_K2_per_mol_of_atoms": 0.79, "density_g_per_cm3": 7.02, "volume_Å3_per_atom": 18.1, "magnetic_order": "antiferromagnetic", "kind_of_order_is_decided_in_this_method": true, "net_moment_μB_per_formula_unit": 0.0, "dimensions_of_bonding": 3, "is_polar": false, "nearest_neighbours_Å": {"Co–In": 2.65, "Pd–In": 2.79, "Mg–Pd": 2.86}, "neighbours": {"Mg": "4 Pd at 2.86 Å, 1 Co at 2.98 Å, 6 In (2 at 3.02 and 4 at 3.10 Å) and 2 Mg at 3.22 Å", "Co": "6 In at 2.65 Å and 3 Mg at 2.98 Å", "Pd": "3 In at 2.79 Å, 6 Mg at 2.86 Å and 2 Pd at 3.22 Å", "In": "2 Co at 2.65 Å, 2 Pd at 2.79 Å, 6 Mg (2 at 3.02 and 4 at 3.10 Å) and 2 In at 3.22 Å"}, "shortest_distances_of_other_pairs_Å": {"Co–Co": 3.22}, "lowest_mixture_of_other_formulas": [{"formula": "Mg5Pd2In4", "space_group": "Pbam", "share_of_atoms": 0.611, "formation_energy_eV_per_atom": -0.38, "structure_is_from": "Alexandria"}, {"formula": "MgPd2In2", "space_group": "P-3m1", "share_of_atoms": 0.278, "formation_energy_eV_per_atom": -0.617, "structure_is_from": "Alexandria"}, {"formula": "Co", "share_of_atoms": 0.111}], "energy_above_that_mixture_meV_per_atom": 66}, "structure": {"cell": {"a": 7.644, "c": 3.22}, "sites": [["Mg", "3f", 0.3897, 0, 0], ["Co", "1a", 0, 0, 0], ["Pd", "2d", "1/3", "2/3", 0.5], ["In", "3g", 0.724, 0, 0.5]], "relaxed_in": "r²SCAN", "before_relaxation": {"source": "a calculated one from the Alexandria database", "space_group": "P-62m", "cell": {"a": 7.646, "c": 3.278}, "sites": [["Mg", "3f", 0.3907, 0, 0], ["Co", "1a", 0, 0, 0], ["Pd", "2d", "1/3", "2/3", 0.5], ["In", "3g", 0.729, 0, 0.5]]}}, "notes_on_the_results": {"notes": ["The formation energy is relative to hcp Mg, ferromagnetic fcc Co (lower in r²SCAN than its usual form), fcc Pd (ferromagnetic in r²SCAN, unlike the real metal; the moments lower that metal by about 10 meV per Pd atom) and tetragonal In.", "In its magnetic order, a distortion shifts atoms by up to 0.01 Å, which is averaged out in the structure that is given."]}, "run_times": {"relaxation_and_ground_state": ["The learned potential PET-OMat, first guess at the structure, which DFT may not use (9 atoms): 9 s on 4 vCPUs (Intel Xeon).", "r²SCAN single point, 6 runs (9 atoms): from 14 s (63 k-points, spin-polarised) to 42 s (735 k-points, spin-polarised) on 4 vCPUs (AMD EPYC), summing to 2.7 min.", "r²SCAN single point, 9 runs (spin-polarised): from 18 s (18 atoms, 162 k-points, light settings) to 2.6 min (36 atoms, 144 k-points, light settings) on 16 vCPUs (AMD EPYC), summing to 8.9 min.", "r²SCAN relaxation, 6 runs (spin-polarised): from 14 s (9 atoms, 300 k-points, 5 steps) to 2.1 min (18 atoms, 512 k-points, 4 steps) on 16 vCPUs (AMD EPYC), summing to 6.5 min.", "r²SCAN single point with band energies (18 atoms, 512 k-points, bands at 141 k-points, spin-polarised): 2.1 min on 16 vCPUs (AMD EPYC).", "Together these used 4.9 vCPU-hours."]}}